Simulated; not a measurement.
{"formula": "Y2Pt3Cu", "space_group": "P6_3/mmc", "property": "relaxed structure and formation energy", "method": {"name": "r²SCAN", "program": "our DFT code", "known_error": "On alloys and other crystals with few anions or none in our tests, it missed measured formation enthalpies by 0.05 eV per atom and volumes by 1.5% on average. Its competing phases and elements may have used any of our builds. Put on one zero, their energies agreed within 0.13 meV per atom in nine of ten, but about one magnetic run in fifty ended in another state."}, "notes": ["A learned potential took the relaxation's first steps, and DFT finished it. No distortion of lower symmetry was looked for, except any that an order of spins or orbitals brings, so the crystal may be unstable against one.", "The values with spin–orbit coupling rest on a further run, with no atom moved. All the others leave it out. In our tests on six compounds, our DFT code and VASP differed by 0.01 eV per atom on average in the coupling's effect on the formation energy.", "The hull is built from a list of measured and predicted phases of these elements, in the same method. Most of those were relaxed by a learned potential and then loosely by DFT, which in a few left the potential's cell as it was.", "In our tests the cohesive energies of 22 transition metals missed by 0.4 eV per atom on average, and a compound carries its elements' errors in proportion.", "The states at the Fermi level are averaged over about 0.1 eV.", "The formation energy is relative to hcp Y (ferromagnetic in r²SCAN, unlike the real metal; the moments lower that metal by about 40 meV per Y atom), fcc Pt and fcc Cu.", "Our list of phases has no other structure of this formula, so none was compared."], "values": {"formation_energy_eV_per_atom": -1.036, "energy_above_hull_meV_per_atom": 24, "cohesive_energy_eV_per_atom": 5.9, "band_gap_eV": 0.0, "states_at_fermi_level_per_eV_per_atom": 0.39, "unenhanced_sommerfeld_coefficient_mJ_per_K2_per_mol_of_atoms": 0.92, "density_g_per_cm3": 12.66, "volume_Å3_per_atom": 18.07, "magnetic_order": "none", "formation_energy_with_spin_orbit_eV_per_atom": -1.021, "band_gap_with_spin_orbit_eV": 0.0, "states_at_fermi_level_with_spin_orbit_per_eV_per_atom": 0.42, "dimensions_of_bonding": 3, "is_polar": false, "nearest_neighbours_Å": {"Pt–Cu": 2.61, "Y–Pt": 3.01}, "neighbours": {"Y": "9 Pt (3 at 3.01 and 6 at 3.18 Å), 4 Y (1 at 3.18 and 3 at 3.32 Å) and 3 Cu at 3.21 Å", "Pt": "2 Cu at 2.61 Å, 4 Pt (2 at 2.74 and 2 at 2.75 Å) and 6 Y (2 at 3.01 and 4 at 3.18 Å) [icosahedron]", "Cu": "6 Pt at 2.61 Å and 6 Y at 3.21 Å [icosahedron]"}, "lowest_mixture_of_other_formulas": [{"formula": "Y3Pt4", "space_group": "R-3", "share_of_atoms": 0.583, "formation_energy_eV_per_atom": -1.296, "structure_is_by_analogy": true}, {"formula": "YPt2", "space_group": "Cmcm", "share_of_atoms": 0.25, "formation_energy_eV_per_atom": -1.216, "structure_is_from": "our own calculations"}, {"formula": "Cu", "share_of_atoms": 0.167}], "energy_above_that_mixture_meV_per_atom": 24}, "structure": {"cell": {"a": 5.496, "c": 8.288}, "sites": [["Y", "4f", "1/3", "2/3", 0.058], ["Pt", "6h", 0.8338, 0.6676, 0.25], ["Cu", "2a", 0, 0, 0]], "relaxed_in": "r²SCAN", "before_relaxation": {"source": "a calculated one from the Alexandria database", "space_group": "P6_3/mmc", "cell": {"a": 5.527, "c": 8.394}, "sites": [["Y", "4f", "1/3", "2/3", 0.0582], ["Pt", "6h", 0.8333, 0.6666, 0.25], ["Cu", "2a", 0, 0, 0]]}}, "notes_on_the_results": {"notes": ["The YPt₂ in the mixture lies 45 meV per atom below a measured form, which is in space group Fd-3m (COD 2310882).", "The relaxed crystal is itself among the listed phases, one from Alexandria.", "No lower state came from starting with parallel spins."]}, "run_times": {"relaxation_and_ground_state": ["The learned potential PET-MAD, first guess at the structure, which DFT may not use (12 atoms): 14 s on 4 vCPUs (AMD EPYC).", "Our DFT code, r²SCAN single point, 5 runs (12 atoms): from 11 s (245 k-points, light settings) to 22 s (486 k-points) on 4 vCPUs (AMD EPYC), summing to 85 s.", "Our DFT code, r²SCAN relaxation (12 atoms, 245 k-points, 4 steps): 11 s on 16 vCPUs (AMD EPYC).", "Our DFT code, r²SCAN single point with band energies (12 atoms, 245 k-points, bands at 95 k-points): 12 s on 16 vCPUs (AMD EPYC).", "Our DFT code, r²SCAN single point with density of states (12 atoms, 108 k-points, 864-point k-mesh for the density of states): 28 s on 4 vCPUs (AMD EPYC).", "Our DFT code, r²SCAN+SOC single point with density of states (12 atoms, 108 k-points, 864-point k-mesh for the density of states): 25 s on 16 vCPUs (AMD EPYC).", "Together these used 21 vCPU-minutes."]}}